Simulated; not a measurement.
{"material": "Cd(0001) on NiGe(111) (MnP structure)", "family": "metal films on silicides and a germanide", "design": {"metal": "Cd(0001)", "substrate": "NiGe(111)"}, "interface": "Cd(0001) on NiGe(111) (MnP structure)", "metal_structure": "hcp", "model": "A clean film on a clean face, at 0 K. It is strained to a common cell with at least six of its atoms to a layer, and never to a smaller one or a multiple of that, even where the two lattices match, so it usually meets the face at many different sites. The work of adhesion is the work to part them, or twice the metal's surface energy if that is less. The contact angle follows from it by the Young–Dupré equation.", "method": "r²SCAN+rVV10 with PAW at 450 eV, in the DFT code. The learned potential PET-MAD searched for the face's reconstruction and the film's placing, and DFT relaxed the lowest that it found, with the ceramic's lower half held and the film's outer layers rigid. There is no dipole correction. Each material's crystal and surface energy, and an insulator's band edges, were calculated once beforehand, and aren't among this design's timed runs.", "check_against_measurements": {"summary": "No measurement of wetting was found for these crystals, so the values are unchecked. On insulating oxides and halides, the same method's changes were 0.73 J/m² off, against 0.84 for predicting none.", "properties": {}}, "work_of_adhesion_J_per_m2": 0.92, "work_to_part_J_per_m2": 1.15, "work_to_part_before_sides_relax_J_per_m2": 1.39, "work_to_part_by_PET_MAD_J_per_m2": 0.94, "given_back_as_sides_relax_J_per_m2": {"film": 0.21, "ceramic": 0.04}, "contact_angle_degrees": 0, "metal_surface_energy_J_per_m2": 0.46, "ceramic_surface_energy_mean_of_both_faces_J_per_m2": 1.65, "first_layer_above_highest_ceramic_atom_angstrom": 2.13, "first_layer_to_nearest_ceramic_atom": {"Cd–Ge": {"least_angstrom": 2.78, "mean_angstrom": 2.96, "film_atoms": 11, "film_atoms_near_the_least": 11, "near_means_within_angstrom": 0.35}, "Cd–Ni": {"least_angstrom": 2.77, "mean_angstrom": 3.34, "film_atoms": 11, "film_atoms_near_the_least": 4, "near_means_within_angstrom": 0.35}}, "in_the_top_angstrom_of_a_cell_of_the_bare_face": "3 Ge", "area_angstrom2": 81.6, "film_principal_strains": [-0.0002, -0.028], "angle_as_laid_between_film_shortest_in_plane_bond_and_face_shortest_repeat_degrees": 24.0, "k_mesh": [3, 3, 1], "crystals": ["NiGe is indexed in Pnma, with a = 5.301 Å, b = 3.433 Å, c = 5.782 Å, as DFT relaxed it. It started from the Crystallography Open Database's entry 9008935, which PET-MAD relaxed first."], "structure_relaxed_by_PET_MAD": {"cell_angstrom": [[4.449, 6.46, 0.0], [-8.182, 6.46, 0.0], [0.0, 0.0, 31.072]], "elements": ["Ge", "Ge", "Ni", "Ni", "Ge", "Ge", "Ge", "Ge", "Ni", "Ni", "Ge", "Ge", "Ni", "Ni", "Ni", "Ni", "Ge", "Ge", "Ni", "Ni", "Ge", "Ge", "Ge", "Ge", "Ni", "Ni", "Ge", "Ge", "Ni", "Ni", "Ni", "Ni", "Ge", "Ge", "Ni", "Ni", "Ge", "Ge", "Ge", "Ge", "Ni", "Ni", "Ge", "Ge", "Ni", "Ni", "Ni", "Ni", "Ge", "Ge", "Ni", "Ni", "Ge", "Ge", "Ge", "Ge", "Ni", "Ni", "Ge", "Ge", "Ni", "Ni", "Ni", "Ni", "Cd", "Cd", "Cd", "Cd", "Cd", "Cd", "Cd", "Cd", "Cd", "Cd", "Cd", "Cd", "Cd", "Cd", "Cd", "Cd", "Cd", "Cd", "Cd", "Cd", "Cd", "Cd", "Cd", "Cd", "Cd", "Cd", "Cd", "Cd", "Cd", "Cd", "Cd", "Cd", "Cd", "Cd", "Cd", "Cd", "Cd", "Cd", "Cd", "Cd", "Cd", "Cd", "Cd", "Cd"], "positions_angstrom": [[0.499, 2.986, 5.5], [-1.367, 9.446, 5.5], [-1.172, 4.635, 5.874], [-3.039, 11.095, 5.874], [0.329, 6.414, 5.765], [-5.986, 6.414, 5.765], [2.953, 5.435, 5.924], [-3.363, 5.435, 5.924], [-0.063, 0.759, 6.163], [-1.93, 7.219, 6.163], [-3.851, 8.741, 6.201], [-1.985, 2.28, 6.201], [-6.076, 8.438, 6.999], [0.239, 8.438, 6.999], [1.155, 4.58, 7.229], [-5.161, 4.58, 7.229], [-1.139, 4.244, 8.124], [-3.005, 10.704, 8.124], [3.351, 5.814, 8.326], [-2.964, 5.814, 8.326], [0.335, 1.18, 8.425], [-1.531, 7.64, 8.425], [-5.253, 6.604, 8.519], [1.062, 6.604, 8.519], [-3.834, 8.442, 8.674], [-1.968, 1.981, 8.674], [-5.641, 9.999, 8.74], [-3.775, 3.539, 8.74], [0.274, 3.192, 9.642], [-1.592, 9.653, 9.642], [-0.708, 5.805, 9.914], [-7.023, 5.805, 9.914], [3.356, 5.51, 10.689], [-2.959, 5.507, 10.687], [-4.844, 7.002, 10.887], [1.463, 7.007, 10.89], [-3.425, 8.874, 10.953], [-1.558, 2.415, 10.956], [-7.069, 7.814, 11.339], [-0.755, 7.812, 11.367], [-5.71, 9.688, 11.012], [-3.834, 3.212, 11.017], [0.653, 4.699, 11.52], [-5.656, 4.706, 11.511], [-3.403, 10.86, 12.188], [-1.544, 4.39, 12.181], [-2.752, 7.134, 12.46], [-0.9, 0.691, 12.448], [-4.888, 6.726, 13.552], [1.361, 6.712, 13.454], [-7.011, 7.61, 13.798], [-0.749, 7.593, 13.91], [-6.28, 9.722, 14.598], [-4.451, 3.274, 14.594], [-0.714, 2.658, 13.952], [-2.596, 9.161, 13.883], [0.169, 4.856, 14.087], [-1.701, 11.355, 14.096], [-2.014, 5.624, 14.274], [-3.876, 12.171, 14.266], [2.533, 4.826, 13.007], [-3.798, 4.815, 12.988], [-4.748, 8.883, 13.061], [-2.875, 2.433, 13.104], [-2.723, 10.704, 16.68], [-2.973, 13.822, 16.572], [-5.644, 15.012, 16.517], [-8.255, 16.012, 17.368], [-0.57, 15.446, 17.17], [-3.306, 16.787, 17.034], [-5.951, 17.895, 17.179], [-0.392, 12.456, 16.442], [-0.882, 18.51, 16.864], [-3.47, 19.616, 16.318], [-6.221, 20.712, 16.403], [-1.331, 10.4, 19.982], [-1.568, 13.307, 19.355], [-4.209, 14.482, 19.785], [-6.858, 15.637, 20.027], [0.808, 15.064, 20.027], [-1.855, 16.246, 19.971], [-4.49, 17.447, 19.93], [-7.148, 18.634, 20.008], [-3.939, 11.552, 19.674], [-6.602, 12.747, 19.83], [-4.811, 20.314, 19.213], [-2.97, 10.207, 22.786], [-3.244, 13.144, 22.786], [-5.88, 14.318, 22.786], [-8.515, 15.493, 22.786], [-0.882, 14.906, 22.786], [-3.518, 16.08, 22.786], [-6.154, 17.255, 22.786], [-0.608, 11.969, 22.786], [-1.156, 17.842, 22.786], [-3.792, 19.016, 22.786], [-6.428, 20.191, 22.786], [-1.304, 10.403, 25.572], [-1.578, 13.339, 25.572], [-4.214, 14.514, 25.572], [-6.85, 15.688, 25.572], [0.784, 15.101, 25.572], [-1.852, 16.276, 25.572], [-4.488, 17.45, 25.572], [-7.124, 18.625, 25.572], [-3.94, 11.578, 25.572], [-6.575, 12.752, 25.572], [-4.762, 20.387, 25.572]]}, "structure_relaxed_by_DFT": {"cell_angstrom": [[4.449, 6.46, 0.0], [-8.182, 6.46, 0.0], [0.0, 0.0, 31.072]], "elements": ["Ge", "Ge", "Ni", "Ni", "Ge", "Ge", "Ge", "Ge", "Ni", "Ni", "Ge", "Ge", "Ni", "Ni", "Ni", "Ni", "Ge", "Ge", "Ni", "Ni", "Ge", "Ge", "Ge", "Ge", "Ni", "Ni", "Ge", "Ge", "Ni", "Ni", "Ni", "Ni", "Ge", "Ge", "Ni", "Ni", "Ge", "Ge", "Ge", "Ge", "Ni", "Ni", "Ge", "Ge", "Ni", "Ni", "Ni", "Ni", "Ge", "Ge", "Ni", "Ni", "Ge", "Ge", "Ge", "Ge", "Ni", "Ni", "Ge", "Ge", "Ni", "Ni", "Ni", "Ni", "Cd", "Cd", "Cd", "Cd", "Cd", "Cd", "Cd", "Cd", "Cd", "Cd", "Cd", "Cd", "Cd", "Cd", "Cd", "Cd", "Cd", "Cd", "Cd", "Cd", "Cd", "Cd", "Cd", "Cd", "Cd", "Cd", "Cd", "Cd", "Cd", "Cd", "Cd", "Cd", "Cd", "Cd", "Cd", "Cd", "Cd", "Cd", "Cd", "Cd", "Cd", "Cd", "Cd", "Cd"], "positions_angstrom": [[0.499, 2.986, 5.5], [-1.367, 9.446, 5.5], [-1.172, 4.635, 5.874], [-3.039, 11.095, 5.874], [0.329, 6.414, 5.765], [-5.986, 6.414, 5.765], [2.953, 5.435, 5.924], [-3.363, 5.435, 5.924], [-0.063, 0.759, 6.163], [-1.93, 7.219, 6.163], [-3.851, 8.741, 6.201], [-1.985, 2.28, 6.201], [-6.076, 8.438, 6.999], [0.239, 8.438, 6.999], [1.155, 4.58, 7.229], [-5.161, 4.58, 7.229], [-1.139, 4.244, 8.124], [-3.005, 10.704, 8.124], [3.351, 5.814, 8.326], [-2.964, 5.814, 8.326], [0.335, 1.18, 8.425], [-1.531, 7.64, 8.425], [-5.253, 6.604, 8.519], [1.062, 6.604, 8.519], [-3.834, 8.442, 8.674], [-1.968, 1.981, 8.674], [-5.641, 9.999, 8.74], [-3.775, 3.539, 8.74], [0.274, 3.192, 9.642], [-1.592, 9.653, 9.642], [-0.708, 5.805, 9.914], [-7.023, 5.805, 9.914], [3.361, 5.51, 10.694], [-2.978, 5.504, 10.688], [-4.863, 6.997, 10.891], [1.46, 7.0, 10.876], [-3.411, 8.83, 10.94], [-1.556, 2.4, 10.938], [-7.09, 7.825, 11.291], [-0.764, 7.815, 11.348], [-5.695, 9.675, 11.008], [-3.812, 3.193, 11.036], [0.681, 4.714, 11.506], [-5.628, 4.723, 11.519], [-3.38, 10.793, 12.125], [-1.532, 4.361, 12.119], [-2.746, 7.13, 12.444], [-0.906, 0.723, 12.43], [-4.845, 6.72, 13.552], [1.373, 6.724, 13.399], [-6.958, 7.626, 13.754], [-0.74, 7.57, 13.909], [-6.255, 9.746, 14.574], [-4.461, 3.265, 14.585], [-0.634, 2.673, 13.909], [-2.6, 9.125, 13.91], [0.206, 4.855, 13.993], [-1.679, 11.329, 14.036], [-1.96, 5.585, 14.227], [-3.806, 12.187, 14.155], [2.583, 4.842, 12.99], [-3.76, 4.805, 13.011], [-4.736, 8.879, 13.051], [-2.822, 2.452, 13.176], [-2.802, 10.622, 16.576], [-3.103, 13.706, 16.553], [-5.83, 14.893, 16.18], [-8.345, 15.892, 17.346], [-0.691, 15.366, 17.149], [-3.482, 16.578, 17.051], [-6.068, 17.769, 17.203], [-0.491, 12.368, 16.458], [-1.038, 18.366, 16.608], [-3.645, 19.449, 16.34], [-6.32, 20.608, 16.428], [-1.373, 10.479, 19.925], [-1.599, 13.392, 19.38], [-4.211, 14.525, 19.863], [-6.869, 15.693, 19.946], [0.8, 15.144, 19.955], [-1.85, 16.325, 19.951], [-4.503, 17.492, 19.835], [-7.185, 18.684, 19.93], [-3.978, 11.622, 19.266], [-6.592, 12.8, 19.801], [-4.826, 20.334, 19.22], [-2.95, 10.245, 22.635], [-3.225, 13.182, 22.635], [-5.861, 14.356, 22.635], [-8.496, 15.531, 22.635], [-0.863, 14.944, 22.635], [-3.499, 16.118, 22.635], [-6.135, 17.293, 22.635], [-0.589, 12.007, 22.635], [-1.137, 17.88, 22.635], [-3.773, 19.055, 22.635], [-6.409, 20.229, 22.635], [-1.285, 10.441, 25.421], [-1.559, 13.378, 25.421], [-4.195, 14.552, 25.421], [-6.831, 15.727, 25.421], [0.803, 15.14, 25.421], [-1.833, 16.314, 25.421], [-4.469, 17.489, 25.421], [-7.105, 18.663, 25.421], [-3.92, 11.616, 25.421], [-6.556, 12.79, 25.421], [-4.743, 20.425, 25.421]]}, "work_of_adhesion_is_capped": "The calculated work to part is larger than the metal's own work of cohesion, so the work of adhesion is the latter. The work to part is the interface's, and a margin of under about 0.1 J/m² doesn't settle which would break first.", "run_times": ["search of a film's placings with PET-MAD (108 atoms): 96 s on 16 vCPUs (AMD EPYC).", "r²SCAN+rVV10 relaxation of a slab, 5 runs (44 to 108 atoms): 57 to 771 s each on 16 vCPUs (AMD EPYC, Intel Xeon)."]}